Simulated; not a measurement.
{"formula": "TeS2", "space_group": "R-3m", "property": "spin–orbit splittings at the band edges", "method": {"name": "r²SCAN with spin–orbit coupling", "program": "dft", "known_error": "In our tests on 11 semiconductors with no atom heavier than tellurium, r²SCAN's split-off energies were typically 5% under the measured ones (in Carrier and Wei, arXiv:cond-mat/0403409), while its gaps are usually too narrow, and its spin splittings have had only one test against measurement (Sakano et al., arXiv:1205.3005)."}, "notes": ["The bands, and so the gap, were made self-consistent with spin–orbit coupling, with no atom moved.", "The crystal has an inversion, which with time reversal keeps every level twofold, so no band's spins are split.", "Coordinates of k are in the reciprocal axes of the conventional cell."], "caution": "The crystal's structure or ground state is in some doubt; see the notes after the results.", "structure": {"cell": {"a": 3.794, "c": 18.003}, "sites": [["Te", "3a", 0, 0, 0], ["S", "6c", 0, 0, 0.2475]], "relaxed_in": "r²SCAN+rVV10", "starting_structure": "a calculated one from the Open Quantum Materials Database"}, "values": {"r²SCAN_gap_without_the_coupling_eV": 0.49, "r²SCAN_gap_with_the_coupling_eV": 0.41, "valence_top_at": "near k = (0.19, 0.19, 0)", "conduction_bottom_at": "zone-boundary point k = (0, 0, 1.5)", "valence_spin_splitting_meV": 0, "valence_spin_splitting_coefficient_α_eV_Å": 0, "conduction_spin_splitting_meV": 0, "conduction_spin_splitting_coefficient_α_eV_Å": 0}, "ground_state": {"method": "r²SCAN+rVV10", "program": "dft", "energy_above_hull_meV_per_atom": 89, "magnetic_order": "none"}, "notes_on_the_results": {"notes": ["Without the coupling, the conduction edge at the zone-boundary point k = (0, 0, 1.5) has three levels within 1.05 eV. With it, the second pair of levels there lies 1.01 eV higher than the first, and the third 1.34 eV higher. The closest fit to one threefold level has a split-off energy of 621 meV. That doesn't count as a value, since levels so far apart may be unrelated, and fit by chance.", "Without the coupling, the valence edge isn't a threefold level that lies clear of the other bands, so it gets no split-off energy.", "The remaining notes are on the crystal's structure and ground state.", "Another structure of this formula, one built by analogy with a form of TeSe₂, in space group C2, whose strongest bonds, judged by their lengths, form chains, lies 37 meV per atom below the crystal.", "In r²SCAN+rVV10, a gap as narrow as this crystal's is often half the real one, or less."]}, "run_times": {"this_property": ["r²SCAN single point, 2 runs (3 atoms): 5 s (108 k-points) and 7 s (500 k-points) on 4 vCPUs (AMD EPYC).", "r²SCAN single point with band energies, 2 runs (3 atoms, 320 k-points): 7 s (bands at 30 k-points) and 9 s (bands at 156 k-points) on 4 vCPUs (AMD EPYC).", "r²SCAN+SOC single point with band energies (3 atoms, 196 k-points, with a search for the band edges over many further k-points): 11 s on 4 vCPUs (AMD EPYC).", "Together these used 2.6 vCPU-minutes."]}}